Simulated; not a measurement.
{"formula": "Cd2FeI6", "space_group": "C2/m", "property": "refractive index and optical absorption", "method": {"name": "r²SCAN+U+rVV10 by independent particles, moved to HSE06's gap, without excitons, local fields, phonons or spin–orbit coupling", "program": "dft", "known_error": "We have no test on magnets, and in our tests on 54 other crystals with direct gaps over 1.2 eV, it missed the refractive index measured below the gap by 3% on average."}, "notes": ["In a magnet one shift for all transitions is crude, and those within an ion's own shell, which colour many such crystals, are missing. Local fields would lower the index and the absorption most for light polarised perpendicular to its layers. In our tests on four layered semiconductors, that index less the one within the layers was 0.2 to 0.6 too high, so a large birefringence may be half the real one, and a small one many times too small or of the wrong sign. If p, d or f levels of I form a band edge, spin–orbit coupling mixes them, which can brighten a weak or forbidden transition, though not one that parity forbids, and can shrink the spread between polarisations.", "The onsets share the error of HSE06's gap. In our tests on 44 magnetic insulators of 3d metals, HSE06 missed the measured gap, mostly an edge of absorption, by 0.7 eV on average, and was usually too wide.", "The remaining notes are on the crystal's structure and ground state.", "In our tests on five chlorides and bromides, the gap in r²SCAN with a U was up to 1.5 eV too narrow.", "With spin–orbit coupling a gap in r²SCAN+U+rVV10 is usually too narrow, so it needn't be nearer the real one than the gap without.", "r²SCAN+U+rVV10 can choose the wrong magnetic order, or give one to a crystal that really has none.", "With a U, an order of the d orbitals can distort a crystal far more than it really does."], "caution": "Some of these results are doubtful; see the notes after them.", "structure": {"cell": {"a": 7.279, "b": 12.533, "c": 6.866, "beta": 90.03}, "sites": [["Cd", "4g", 0, 0.3337, 0], ["Fe", "2a", 0, 0, 0], ["I", "4i", 0.3221, 0, 0.7546], ["I", "8j", 0.1609, 0.1604, 0.2454]], "relaxed_in": "r²SCAN+U+rVV10 (U = 2.5 eV on Fe)", "starting_structure": "a calculated one, made by putting other elements into a structure from the Materials Project or the Crystallography Open Database and relaxing it with the learned potential PET-OMat"}, "values": {"refractive_index_at_long_wavelengths": 2.24, "electronic_permittivity": 5.02, "refractive_index_at_589_nm": 2.35, "refractive_index_at_589_nm_by_polarisation": {"at 5° from c": 2.3, "nearly perpendicular to the bc plane": 2.37, "along b": 2.39}, "birefringence_at_long_wavelengths": 0.067, "birefringence_at_589_nm": 0.085, "abbe_number": 14, "onset_of_direct_absorption_at_1_per_μm_eV": 3.19, "onset_above_band_gap_eV": 0.26, "onset_of_direct_absorption_at_10_per_μm_eV": 3.84, "direct_absorption_at_589_nm_per_μm": 0, "efficiency_of_an_ideal_solar_cell_0.5_μm_thick_by_direct_absorption_percent": 2.8}, "ground_state": {"method": "r²SCAN+U+rVV10", "program": "dft", "energy_above_hull_meV_per_atom": 4, "magnetic_order": "antiferromagnetic"}, "notes_on_the_results": {"notes": ["Every transition is moved up by 0.55 eV, which makes the least direct gap 2.99 eV, as in HSE06. The band gap in HSE06 is 2.93 eV, and without phonons nothing is absorbed between the two.", "The transition across r²SCAN+U+rVV10's least direct gap is forbidden or nearly so: its Kane energy 2|p|²/m is under 0.01 eV. The first transition at that point whose mean Kane energy is 1 eV or more lies 0.30 eV higher.", "Some polarisation reaches 1 per μm at 3.16 eV, and at 3.26 eV all of them do, a spread of 0.09 eV. The first polarisation lies along b and the last at 37° from a, 90° apart.", "Up to 10 eV, the mean ε₂, smoothed by 0.1 eV, has peaks of 5.4 at 5.0 eV and 8.7 at 6.6 eV.", "Sunlight (AM1.5G) offers 2.2 mA/cm² above the band gap of 2.93 eV, of which a film 500 nm thick on a mirror, with no reflection at its front, absorbs 1.2 by direct transitions. With only the radiative loss of a perfect absorber with that gap, a film's efficiency would be 2.8%.", "Spin–orbit coupling, which is left out, narrows the band gap by an estimated 0.32 eV, and may move the onsets by as much. The Abbe number would be lower, with the edge so near to blue light. A solar cell's efficiency could be far from this one.", "The remaining notes are on the crystal's structure and ground state.", "The crystal's structure is within 0.1 Å of space group P-31m.", "The crystal's relaxation began in space group P-31m with 9 atoms in the primitive cell, and didn't keep that symmetry.", "The ground state's band edges weren't searched for again with spin–orbit coupling, so its gap with that may be too wide."]}, "run_times": {"this_property": ["HSE06 single point with band energies (18 atoms, 16 k-points, bands at 4 k-points, spin-polarised): 72 s on 32 vCPUs (AMD EPYC).", "r²SCAN+U+rVV10 single point with independent-particle optics (18 atoms, 60 k-points, 30-point k-mesh for the optics, 275 bands, k·p interpolation between the k-points, spin-polarised): 3.5 min on 16 vCPUs (Intel Xeon).", "r²SCAN+U+rVV10 single point with independent-particle optics (18 atoms, 60 k-points, 1 k-point for the optics, 47 empty bands, spin-polarised): 86 s on 16 vCPUs (Intel Xeon).", "Together these used 1.9 vCPU-hours."]}}